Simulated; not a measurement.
{"series": "A free film of tetragonal (P4₂/nmc) Hf0.5Zr0.5O2 with (101) faces, 6 layers of cations thick, at its crystal's own lattice, with both faces ended alike, doped with 1 × (1 Sr for Hf and 1 O vacancy) in the cell", "what_changes": "the ending", "about": "These values are gathered from the members' own records, and the series may have further members that aren't given here. A pair of members is compared in the methods that have both. The methods disagree on it if two put it in opposite orders, each by more than any stated margin, and it's otherwise too close to tell if one is within that margin. Signs are counted likewise. A percentage is null where the mean size is within the margin. Agreement between methods doesn't show that they're right.", "quantities": [{"quantity": "the segregation energy from the second to the top layer, in eV for each atom of the first-named dopant", "methods_and_checks": ["Single points, in VASP unless another code is named, on r²SCAN+rVV10 structures that the learned potential PET-MAD searched, at 0 K with static nuclei. One-shot HSE06 is HSE06's energy and levels on r²SCAN+rVV10's orbitals, without self-consistency. Each member is in the lowest form that was found to keep its phase and its dopants' depth, and their sites in those needn't be alike. r²SCAN+rVV10's segregation energies, against 4 estimated from annealed surfaces (Y in ZrO2 and Al2O3, Ca in MgO and Mg in Al2O3): 143% off on average (our mark is 50%), and 3 are too large in size; 4 of 4 have the right sign. This missed our marks. Their trends across dopants, and the solution energies, are unchecked. A search with twice the effort, from another seed, found a lower form, by over 0.05 eV a cell, in 3 of 35 of the dopants' depths that keep their phase. The largest gain was 1.05 eV a cell, or 70% of their mean solution energy."], "members": [{"member": "bare", "note": "Its record lists doubts. With the dopants in the middle, it was found to keep its phase only in another form than like films', far above one that doesn't, so no value here counts from there. With the dopants in the middle, the bonds of a face's layer change by 0.37 Å, though the film passes our mark, so the values that count from it include that rearrangement.", "r²SCAN+rVV10": -1.118, "r²SCAN": -1.069, "PBEsol": -1.001, "LDA": -1.056, "one-shot HSE06": -1.129}, {"member": "2 × (H2O taken up) on each face", "note": "Its record lists doubts.", "r²SCAN+rVV10": -1.002, "r²SCAN": -0.969, "PBEsol": -0.757, "LDA": -0.658, "one-shot HSE06": -0.893}], "agreement": {"margin": 0.03, "all methods": {"on_each_member's_sign": {"agree": 2, "disagree": 0}, "on_each_pair's_order": {"agree": 1, "disagree": 0}}, "r²SCAN against r²SCAN+rVV10": {"on_each_member's_sign": {"agree": 2, "disagree": 0}, "on_each_pair's_order": {"agree": 1, "disagree": 0}, "mean_difference": 0.041, "mean_absolute_difference_as_percent_of_the_mean_size": 3.9, "mean_absolute_difference_in_changes_between_members_as_percent_of_their_mean_size": 13.8}, "PBEsol against r²SCAN+rVV10": {"on_each_member's_sign": {"agree": 2, "disagree": 0}, "on_each_pair's_order": {"agree": 1, "disagree": 0}, "mean_difference": 0.181, "mean_absolute_difference_as_percent_of_the_mean_size": 17.1, "mean_absolute_difference_in_changes_between_members_as_percent_of_their_mean_size": 110.3}, "LDA against r²SCAN+rVV10": {"on_each_member's_sign": {"agree": 2, "disagree": 0}, "on_each_pair's_order": {"agree": 1, "disagree": 0}, "mean_difference": 0.203, "mean_absolute_difference_as_percent_of_the_mean_size": 19.2, "mean_absolute_difference_in_changes_between_members_as_percent_of_their_mean_size": 243.1}, "one-shot HSE06 against r²SCAN+rVV10": {"on_each_member's_sign": {"agree": 2, "disagree": 0}, "on_each_pair's_order": {"agree": 1, "disagree": 0}, "mean_difference": 0.049, "mean_absolute_difference_as_percent_of_the_mean_size": 5.7, "mean_absolute_difference_in_changes_between_members_as_percent_of_their_mean_size": 103.4}}}, {"quantity": "the solution energy in the top layer, against the dopants' and the host's own compounds, in eV for each atom of the first-named dopant", "methods_and_checks": ["Single points, in VASP unless another code is named, on r²SCAN+rVV10 structures that the learned potential PET-MAD searched, at 0 K with static nuclei. One-shot HSE06 is HSE06's energy and levels on r²SCAN+rVV10's orbitals, without self-consistency. Each member is in the lowest form that was found to keep its phase and its dopants' depth, and their sites in those needn't be alike. r²SCAN+rVV10's segregation energies, against 4 estimated from annealed surfaces (Y in ZrO2 and Al2O3, Ca in MgO and Mg in Al2O3): 143% off on average (our mark is 50%), and 3 are too large in size; 4 of 4 have the right sign. This missed our marks. Their trends across dopants, and the solution energies, are unchecked. A search with twice the effort, from another seed, found a lower form, by over 0.05 eV a cell, in 3 of 35 of the dopants' depths that keep their phase. The largest gain was 1.05 eV a cell, or 70% of their mean solution energy."], "members": [{"member": "bare", "note": "Its record lists doubts. With the dopants in the middle, it was found to keep its phase only in another form than like films', far above one that doesn't, so no value here counts from there. With the dopants in the middle, the bonds of a face's layer change by 0.37 Å, though the film passes our mark, so the values that count from it include that rearrangement.", "r²SCAN+rVV10": -1.892, "r²SCAN": -1.972, "PBEsol": -1.874, "LDA": -1.885, "one-shot HSE06": -2.134}, {"member": "2 × (H2O taken up) on each face", "note": "Its record lists doubts.", "r²SCAN+rVV10": -1.519, "r²SCAN": -1.505, "PBEsol": -1.304, "LDA": -1.312, "one-shot HSE06": -1.459}], "agreement": {"margin": 0.03, "all methods": {"on_each_member's_sign": {"agree": 2, "disagree": 0}, "on_each_pair's_order": {"agree": 1, "disagree": 0}}, "r²SCAN against r²SCAN+rVV10": {"on_each_member's_sign": {"agree": 2, "disagree": 0}, "on_each_pair's_order": {"agree": 1, "disagree": 0}, "mean_difference": -0.033, "mean_absolute_difference_as_percent_of_the_mean_size": 2.8, "mean_absolute_difference_in_changes_between_members_as_percent_of_their_mean_size": 25.2}, "PBEsol against r²SCAN+rVV10": {"on_each_member's_sign": {"agree": 2, "disagree": 0}, "on_each_pair's_order": {"agree": 1, "disagree": 0}, "mean_difference": 0.116, "mean_absolute_difference_as_percent_of_the_mean_size": 6.8, "mean_absolute_difference_in_changes_between_members_as_percent_of_their_mean_size": 52.8}, "LDA against r²SCAN+rVV10": {"on_each_member's_sign": {"agree": 2, "disagree": 0}, "on_each_pair's_order": {"agree": 1, "disagree": 0}, "mean_difference": 0.107, "mean_absolute_difference_as_percent_of_the_mean_size": 6.3, "mean_absolute_difference_in_changes_between_members_as_percent_of_their_mean_size": 53.6}, "one-shot HSE06 against r²SCAN+rVV10": {"on_each_member's_sign": {"agree": 2, "disagree": 0}, "on_each_pair's_order": {"agree": 1, "disagree": 0}, "mean_difference": -0.091, "mean_absolute_difference_as_percent_of_the_mean_size": 8.9, "mean_absolute_difference_in_changes_between_members_as_percent_of_their_mean_size": 81.0}}}, {"quantity": "the change in the top's vacuum level over the bottom's, with the dopants in the top layer, in eV", "methods_and_checks": [{"for": ["bare"], "about": "Single points, in VASP unless another code is named, on r²SCAN+rVV10 structures that the learned potential PET-MAD searched, at 0 K with static nuclei. One-shot HSE06 is HSE06's energy and levels on r²SCAN+rVV10's orbitals, without self-consistency. Each member is in the lowest form that was found to keep its phase and its dopants' depth, and their sites in those needn't be alike. It hasn't been checked against measurements. A search with twice the effort, from another seed, found a lower form, by over 0.05 eV a cell, in 3 of 35 of the dopants' depths that keep their phase. The largest gain was 1.05 eV a cell, or 70% of their mean solution energy. A doped film often has several nearly tied forms, and which is lowest can change the vacuum's step by 1 eV, or as much as its whole size."}, {"for": ["2 × (H2O taken up) on each face"], "about": "Single points, in VASP unless another code is named, on r²SCAN+rVV10 structures that the learned potential PET-MAD searched, at 0 K with static nuclei. One-shot HSE06 is HSE06's energy and levels on r²SCAN+rVV10's orbitals, without self-consistency. Each member is in the lowest form that was found to keep its phase and its dopants' depth, and their sites in those needn't be alike. It hasn't been checked against measurements. A search with twice the effort, from another seed, found a lower form, by over 0.05 eV a cell, in 3 of 35 of the dopants' depths that keep their phase. The largest gain was 1.05 eV a cell, or 70% of their mean solution energy. With hydrogen on the faces, the levels depend on which of several nearly tied arrangements is lowest. In 33 of our first 94 watered films with several forms, those within 0.1 eV of each other differed by over 0.5 eV in the vacuum's step, and by up to 1.9 eV, or 30% of an ionisation energy. A doped film often has several nearly tied forms, and which is lowest can change the vacuum's step by 1 eV, or as much as its whole size."}], "members": [{"member": "bare", "note": "Its record lists doubts. With the dopants in the middle, it was found to keep its phase only in another form than like films', far above one that doesn't, so no value here counts from there. With the dopants in the middle, the bonds of a face's layer change by 0.37 Å, though the film passes our mark, so the values that count from it include that rearrangement.", "r²SCAN+rVV10": -0.26, "r²SCAN": -0.26, "PBEsol": -0.31, "LDA": -0.32}, {"member": "2 × (H2O taken up) on each face", "note": "Its record lists doubts.", "r²SCAN+rVV10": -1.69, "r²SCAN": -1.69, "PBEsol": -1.58, "LDA": -1.59}], "agreement": {"margin": 0.05, "all methods": {"on_each_member's_sign": {"agree": 2, "disagree": 0}, "on_each_pair's_order": {"agree": 1, "disagree": 0}}, "r²SCAN against r²SCAN+rVV10": {"on_each_member's_sign": {"agree": 2, "disagree": 0}, "on_each_pair's_order": {"agree": 1, "disagree": 0}, "mean_difference": 0.0, "mean_absolute_difference_as_percent_of_the_mean_size": 0.0, "mean_absolute_difference_in_changes_between_members_as_percent_of_their_mean_size": 0.0}, "PBEsol against r²SCAN+rVV10": {"on_each_member's_sign": {"agree": 2, "disagree": 0}, "on_each_pair's_order": {"agree": 1, "disagree": 0}, "mean_difference": 0.03, "mean_absolute_difference_as_percent_of_the_mean_size": 8.2, "mean_absolute_difference_in_changes_between_members_as_percent_of_their_mean_size": 11.2}, "LDA against r²SCAN+rVV10": {"on_each_member's_sign": {"agree": 2, "disagree": 0}, "on_each_pair's_order": {"agree": 1, "disagree": 0}, "mean_difference": 0.02, "mean_absolute_difference_as_percent_of_the_mean_size": 8.2, "mean_absolute_difference_in_changes_between_members_as_percent_of_their_mean_size": 11.2}}}]}